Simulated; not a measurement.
{"step": "Al(CH3)3* → Al(CH3)2* + CH3*", "covered_by": "Ta*, 25 in the cell, or 17.9 a nm²", "face": "Al₃Ta(110)", "about": "Part of a network of reactions for the thermal atomic layer deposition of Al3Ta on itself. The slab was cut from the crystal at rev-vdW-DF2's lattice (a = 3.846, c = 8.550 Å), and is 8.1 Å thick, with its lowest 57% of atoms held and Al outermost. In rev-vdW-DF2 it had the lowest surface energy of 23 endings of 9 low-index faces that aren't polar, each in its smallest cell, at chemical potentials midway between those of the film's equilibria with its two neighbouring solids. In rev-vdW-DF2's tests of this slab with Cl, CO and an adatom, a finer k-mesh than the energies' moved an energy of adsorption by up to 0.01 eV (0.7%), a wider cell (where the site was the same) by 0.01 eV (0.6%), and more held layers by 0.04 eV (2.3%), where the percentages are of those energies' mean size.", "method": "Plane-wave PAW DFT in our DFT code. rev-vdW-DF2 made the structures and vibrations, from starts that learned potentials proposed, and r²SCAN+rVV10, optB88-vdW and RPBE are single points on those structures. optB88-vdW is close kin to rev-vdW-DF2, so their agreement shows little. RPBE has no dispersion, so it binds large fragments too weakly, to the slab and to each other. A star marks what is adsorbed. Energies are electronic, with no zero-point energy unless they say so. PET-MAD ran with D3 dispersion. The slab is Al66Ta18, with its lowest 48 atoms held, in a cell of 1.40 nm² by 27.5 Å, with a dipole correction. Its k-mesh is 2×2 shifted for structures and 3×3 for energies, which are extrapolated from a Gaussian smearing of 0.2 eV. Each energy had a search for lower electronic states. rev-vdW-DF2's also tested for a magnet, and the other methods have spin only where it found one. In a bond or a structure the slab's atoms are marked (s) and the layer's (l), and z is from the slab's highest atom under the layer alone. Atoms count as bonded within 1.22 times the sum of their covalent radii plus 0.1 Å, and hollows of different stacking aren't told apart. Wavenumbers are with the slab held still, so by the reduced mass the stretch of a bond to one of its atoms is too low, by up to about half where that atom is much the lighter. The layer is held still too, so the stretch of a heavy atom's bond to one of its light atoms can be several times too low. The layer serves as the surface. Its atoms stay near their places in the lowest arrangement found in which all touch the slab, and none of the slab's moves by over about 1.8 Å. Each energy is taken against that layer alone. Whatever the equation names is added to the whole layer. Whether such a layer would form, or last at a process's temperature, isn't tested here. Each reactant and product is at its lowest found, in a cell of its own with the whole layer.", "the_layer_alone_in_rev-vdW-DF2": {"copies_by_their_bonds": {"Ta to 1 Al": 11, "Ta to 4 Al and 1 Ta": 6, "Ta to 5 Al": 6, "Ta to 2 Al": 2}, "contacts_of_bonding_length_between_copies": {"Ta–Ta": 77}, "it_rebuilds_the_face": "It moves atoms of the slab by up to about 1.1 Å."}, "search": "The learned potential PET-MAD began 18 scans and 40 guesses with the bonds half made, and refined the lowest. DFT tried 3 of its lowest paths, and a lower one may exist. Moves between sites are taken to be faster than the step.", "known_errors": ["Against 15 barriers of small molecules on Ru, Rh, Ir and NiAl, derived from measurements (three are those of functionals that match molecular beams, one of them RPBE), the mean absolute error was 0.41 eV (46% of the mean size) in rev-vdW-DF2, 0.50 (55%) in r²SCAN+rVV10, 0.35 (39%) in optB88-vdW and 0.16 (18%) in RPBE. On average rev-vdW-DF2 put the 7 from the gas 0.56 eV (77%) too low, the 5 splittings on the surface 0.29 eV (31%) too low and the 3 recombinations 0.28 eV (22%) too high. In rev-vdW-DF2, 29 differences between them of over 0.2 eV (0.87 on average) were 58% off, and 86% had the right sign. So rev-vdW-DF2 missed our pass mark (0.2 eV and 25%, with differences under 50% off and 85% right in sign). RPBE met it. Trends between faces are barely tested. No measured case had a halogen, a precursor or a large ligand, or was on Mo or a silicide.", "In all 26 whole reactions that were checked against tabulated enthalpies (of metal halides, carbonyls and RuO₄), all four methods put the way from the gaseous precursor to the film too far uphill, by a mean 1.6 to 1.9 eV a molecule (47% to 57% of the mean size). Their spread doesn't show this error, and how it's shared among the steps is unknown.", "That check is of clean faces. Among spectators only two values were checked, water's binding among O on Ru and CO's barrier to burning among O on Rh (with 0.44 of a layer, against the measured 0.5), and the mean absolute error was 0.18 eV (20% of the mean size) in rev-vdW-DF2, 0.33 (37%) in r²SCAN+rVV10, 0.18 (21%) in optB88-vdW and 0.27 (30%) in RPBE. These are too few for a pass.", "A lower arrangement may exist. A fragment that is no step's reactant has seldom had such a start.", "Of 161 random states and tops on covered faces, a search twice as long from another seed found one lower by over 0.1 eV for 29 (18%), by 1.12 eV at most, and only a higher one for 25. It found one for 1 of the 2 that had none.", "In 14 random cases with no spin in the narrower cells, VASP's r²SCAN+rVV10 gave the saddles' heights over their two ends within 0.008 eV of this program's on average (1.0% of their mean size), and 0.04 eV at worst."], "outcome": "On the lowest proposed path DFT found no saddle, and its start relaxed straight to the products. The top is no stationary point: DFT relaxed it with its reacting coordinates held where PET-MAD's path was highest, and with springs on any other bond within the adsorbate that was about to part.", "top_above_the_reactants_eV": {"covered": {"rev-vdW-DF2": 0.22, "r²SCAN+rVV10": 0.24, "optB88-vdW": 0.26, "RPBE": 0.29, "range": "0.07 eV, 28% of their mean size (0.04 eV without RPBE)"}}, "top_above_the_free_molecule_eV": {"covered": {"rev-vdW-DF2": -2.86, "r²SCAN+rVV10": -3.48, "optB88-vdW": -2.67, "RPBE": -1.54, "range": "1.94 eV, 74% of their mean size (0.81 eV without RPBE)", "signs": "agree"}, "clean": {"rev-vdW-DF2": -0.87, "r²SCAN+rVV10": -1.01, "optB88-vdW": -0.83, "RPBE": 0.01}}, "top_above_the_products_eV": {"covered": {"rev-vdW-DF2": 1.09, "r²SCAN+rVV10": 1.31, "optB88-vdW": 1.03, "RPBE": 1.13, "range": "0.28 eV, 25% of their mean size (0.28 eV without RPBE)"}, "clean": {"rev-vdW-DF2": 0.13, "r²SCAN+rVV10": 0.04, "optB88-vdW": 0.17, "RPBE": 0.26}}, "reaction_energy_eV": {"covered": {"rev-vdW-DF2": -0.87, "r²SCAN+rVV10": -1.07, "optB88-vdW": -0.77, "RPBE": -0.84, "range": "0.30 eV, 34% of their mean size (0.30 eV without RPBE)", "signs": "agree"}}, "rates": {"about": "By transition-state theory, at kT/h over the highest in free energy of the top and the two sides, with no tunnelling, diffusion or count of equivalent paths. Where two fragments meet, a constant is per site, and is to be multiplied by both coverages. The adsorbate's atoms vibrate harmonically on a rigid slab, with imaginary modes and those under 50 cm⁻¹ raised to that, which understates the entropy of what is loosely bound. They leave out the layer's own vibrations and the entropy of its arrangements.", "°C": [200, 300, 400], "forward": {"rev-vdW-DF2_zero_point_change_to_the_top_eV": -0.04, "rev-vdW-DF2_prefactor_over_the_top_at_300_°C_per_s": "5.0e+12", "log10_rate_constant_per_s": {"rev-vdW-DF2": [10.7, 11.1, 11.4], "r²SCAN+rVV10": [10.6, 11.0, 11.3], "optB88-vdW": [10.3, 10.8, 11.1], "RPBE": [10.0, 10.5, 10.9], "range": [0.7, 0.6, 0.5], "range_without_RPBE": [0.4, 0.3, 0.3]}}, "backward": {"rev-vdW-DF2_zero_point_change_to_the_top_eV": -0.02, "rev-vdW-DF2_prefactor_over_the_top_at_300_°C_per_s": "1.0e+13", "log10_rate_constant_per_s": {"rev-vdW-DF2": [1.5, 3.6, 5.0], "r²SCAN+rVV10": [-0.8, 1.6, 3.4], "optB88-vdW": [2.2, 4.1, 5.5], "RPBE": [1.1, 3.2, 4.7], "range": [3.0, 2.5, 2.1], "range_without_RPBE": [3.0, 2.5, 2.1]}}, "from_the_gas": {"about": "Of an ideal gas that is trapped at every collision, and then either leaves or takes this step, on 15 sites a nm².", "collisions_per_site_and_s_at_10_Pa": [9500.0, 8600.0, 8000.0], "log10_chance_per_collision": {"rev-vdW-DF2": [0.0, 0.0, 0.0], "r²SCAN+rVV10": [0.0, 0.0, 0.0], "optB88-vdW": [0.0, 0.0, 0.0], "RPBE": [0.0, 0.0, 0.0], "range": [0.0, 0.0, 0.0], "range_without_RPBE": [0.0, 0.0, 0.0]}}}, "in_rev-vdW-DF2": {"apart": {"Al(CH3)3*": "Al to 5 Ta; C to 1 Ta (×2); H to 1 Ta (×2); C to 2 Ta", "Al(CH3)2*": "Al to 6 Ta; C to 2 Ta (×2); H to 1 Ta (×2)", "CH3*": "C to 2 Ta"}, "along_the_path": {"top": {"eV_against_the_top_on_the_structures_mesh": 0.0, "parting_Al1–C2_Å": 3.12, "bonded": "Al to 6 Ta; C to 2 Ta (×2); C to 1 Ta; H to 1 Ta"}, "after": {"eV_against_the_top_on_the_structures_mesh": -0.49, "parting_Al1–C2_Å": 4.01, "bonded": "Al to 6 Ta; C to 3 Ta; H to 1 Ta (×2); C to 1 Ta; C to 2 Ta"}}, "at_the_top": {"bonds_to_the_slab_Å": {"Al1–Ta(l)": [2.65, 2.72, 2.88, 2.94, 2.96, 3.36], "C2–Ta(l)": [2.37, 2.42], "C6–Ta(l)": [2.59], "H7–Ta(l)": [2.24], "C10–Ta(l)": [2.52, 2.52]}, "own_bonds_Å": {"Al1–C6": 2.07, "Al1–C10": 2.19}, "bader_charge_e": -1.03, "bader_charges_e": {"Al1": 1.11, "C2": -0.59, "C6": -0.72, "C10": -0.79}, "work_function_eV": {"the_layer_alone": 4.11, "with_it": 3.69}, "wavenumbers_cm-1": "74i 117 122 143 174 184 189 229 248 256 262 331 334 367 378 497 509 527 577 604 657 1163 1220 1228 1290 1323 1326 1371 1398 1418 2552 2658 2715 2720 2867 2916 2925 2928 2997", "structure_Å": "Al1 0.00 0.00 2.97; C2 2.56 -1.45 4.02; H3 3.56 -1.66 4.52; H4 2.16 -0.61 4.63; H5 1.97 -2.35 4.29; C6 -0.91 -1.24 4.35; H7 -1.23 -2.31 4.18; H8 -1.78 -0.75 4.81; H9 -0.13 -1.37 5.12; C10 0.15 1.92 4.02; H11 -0.70 2.63 4.16; H12 0.09 1.31 4.94; H13 1.09 2.52 4.19; Ta(l) -1.18 2.42 1.94; Ta(l) 1.56 2.30 1.96; Ta(l) 1.94 -1.85 1.77; Ta(l) 0.26 0.17 0.34; Ta(l) -2.41 0.16 0.64; Ta(l) -1.36 -2.13 1.95; Ta(l) 4.27 -0.52 2.58"}}, "notes": ["On the clean face, the saddle's mode hardly changes the reacting Al–C distance, so it's mainly another motion, such as a turn, a slide or an approach to the slab."], "doubts": ["Some of these results are doubtful; see the notes after them."], "notes_on_the_results": {"doubts": ["In rev-vdW-DF2 3 of 5 starts of Al(CH3)3* didn't stay as they were. The lowest of those became Al(CH3)* + 2 CH3*, 0.67 eV below the given state, which may be short-lived.", "On PET-MAD 36 of 112 starts of Al(CH3)3* broke up, so it may split as it lands. Its state is only the lowest that stayed whole."]}, "run_times": ["a search for a fragment's layers with the learned potential PET-MAD (114 atoms): 4,065 s on 16 vCPUs (AMD EPYC).", "anneals by molecular dynamics, and relaxations with a learned potential, and not DFT (109 atoms): 120 s on one shared H100.", "relaxations with a learned potential, and not DFT (109 atoms): 1 s on one shared H100.", "rev-vdW-DF2 relaxation of a slab in our DFT code, 2 runs (109 atoms): 207 to 478 s each on 16 vCPUs (AMD EPYC, Intel Xeon).", "rev-vdW-DF2 single point on a slab in our DFT code, with a search for lower electronic states, 4 runs (109 to 122 atoms): 120 to 1,317 s each on 16 vCPUs (AMD EPYC, Intel Xeon).", "a search for a fragment's poses with the learned potential PET-MAD (122 atoms): 1,621 s on 16 vCPUs (AMD EPYC).", "a search for a step's saddles with the learned potential PET-MAD (122 atoms): 1,413 s on 16 vCPUs (Intel Xeon).", "rev-vdW-DF2 search for a saddle and its ends in our DFT code, with the learned potential PET-MAD choosing the steps (122 atoms): 2,830 s on 16 vCPUs (AMD EPYC).", "r²SCAN+rVV10 single point on a slab in our DFT code, with a search for lower electronic states, 2 runs (109 to 122 atoms): 425 to 622 s each on 16 vCPUs (AMD EPYC, Intel Xeon).", "optB88-vdW single point on a slab in our DFT code, with a search for lower electronic states, 2 runs (109 to 122 atoms): 114 to 207 s each on 16 vCPUs (AMD EPYC, Intel Xeon).", "RPBE single point on a slab in our DFT code, with a search for lower electronic states, 2 runs (109 to 122 atoms): 124 to 157 s each on 16 vCPUs (Intel Xeon).", "rev-vdW-DF2 force constants of an adsorbate by finite differences in our DFT code, 3 runs (122 atoms): 1,062 to 2,331 s each on 16 vCPUs (Intel Xeon)."]}